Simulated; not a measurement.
{"formula": "Ca2FeCoB2", "space_group": "P-4m2", "property": "one free layer's structure and bands, and the energy to peel it off the crystal", "method": {"name": "r²SCAN+rVV10", "program": "dft", "known_error": "Layers with moments or a Hubbard U are all but untested against measurement, and in our tests of r²SCAN+rVV10 on others its exfoliation energies lay within the wide scatter of measurements for three crystals and 35% under the one measurement for a fourth, and of gapless layers only graphene has been compared, whose work function it put 0.3 eV too low."}, "notes": ["The layer's values leave out spin–orbit coupling.", "The free layer keeps the order of spins that it has within the crystal, though the crystal as a whole is antiferromagnetic, and no other was tried.", "r²SCAN can give a metal moments that the real one lacks, so the layer's may be false, and so may the bands that it has with them.", "The layer was relaxed with about 14 Å of vacuum between its images, keeping its symmetry, and wasn't tested for distortions or unstable vibrations. Its cell is converged to about 0.3% by its stress, with any steps made between relaxations in fixed cells.", "The space group and the ground state are the bulk crystal's, as are the sizes of the errors in the later notes, though their warnings about the method hold for the layer too.", "The remaining notes are on the crystal's structure and ground state.", "r²SCAN puts the magnetic metals Cr, Fe and Co too low in energy beside many of their compounds, so one that has been made can seem unstable, most of all where that element is among its competing phases.", "r²SCAN+rVV10 can give a metal moments that are too large, or that the real one lacks, and can choose the wrong order."], "caution": "Some of these results are doubtful; see the notes after them.", "values": {"exfoliation_energy_meV_per_Å2": 76.1, "exfoliation_energy_meV_per_atom": 165, "layer_band_gap_eV": 0.0, "layer_states_at_fermi_level_per_eV_per_atom": 0.37, "layer_work_function_eV": 3.21, "layer_magnetic_order": "ferrimagnetic", "layer_net_moment_μB_per_formula_unit": 1.57, "layer_thickness_between_outermost_nuclei_Å": 4.47, "layer_strain_when_freed_percent": 0.3, "layer_spacing_in_the_crystal_Å": 8.03, "shortest_contact_between_layers_Å": 4.24}, "structure": {"free_layer": {"layer_group_in_its_standard_setting": "p-4m2", "cell": {"a": 3.619, "b": 3.619, "gamma": 90.0}, "columns": ["element", "x", "y", "height_Å", "moment_within_its_sphere_μB"], "atoms": [["Ca", 0.0, 0.5, -2.236, 0.04], ["Ca", 0.5, 0.0, 2.236, 0.04], ["Fe", 0.5, 0.5, 0.0, 1.02], ["Co", 0.0, 0.0, 0.0, -0.28], ["B", 0.5, 0.0, -0.814, -0.03], ["B", 0.0, 0.5, 0.814, -0.03]], "relaxed_in": "r²SCAN+rVV10"}, "bulk_crystal": {"cell": {"a": 3.606, "c": 8.026}, "sites": [["Ca", "2g", 0, 0.5, 0.2889], ["Fe", "1a", 0, 0, 0], ["Co", "1b", 0.5, 0.5, 0], ["B", "2g", 0, 0.5, 0.901]], "relaxed_in": "r²SCAN+rVV10", "starting_structure": "a calculated one, made by putting other elements into a structure from the Materials Project or the Crystallography Open Database and relaxing it with the learned potential PET-OMat"}}, "ground_state": {"method": "r²SCAN+rVV10", "program": "dft", "energy_above_hull_meV_per_atom": 67, "magnetic_order": "antiferromagnetic", "kind_of_order_is_decided_in_this_method": false}, "notes_on_the_results": {"notes": ["Those differ slightly, which adds to the error of any difference between the runs, and can by itself fail a check.", "The shortest contact between the crystal's layers is Ca–Ca, which may be partly a chemical bond, unlike those in the van der Waals crystals of our tests.", "The remaining notes are on the crystal's structure and ground state.", "The magnetic order is undecided, since the lowest states are too close to rank with confidence."]}, "run_times": {"this_property": ["r²SCAN+rVV10 single point, 2 runs (12 atoms, 1,125 k-points, spin-polarised): 27 s to 2.8 min each on 16 vCPUs (Intel Xeon).", "r²SCAN+rVV10 single point (6 atoms, 225 k-points, spin-polarised, cell with vacuum): 47 s on 4 vCPUs (Intel Xeon).", "r²SCAN+rVV10 single point (6 atoms, 225 k-points, spin-polarised, cell with vacuum): 4.0 min on 4 vCPUs (Intel Xeon).", "r²SCAN+rVV10 relaxation in a fixed cell (6 atoms, 225 k-points, spin-polarised, cell with vacuum, 5 steps): 3.1 min on 16 vCPUs (Intel Xeon).", "r²SCAN+rVV10 relaxation in a fixed cell, 2 runs (6 atoms, 225 k-points, spin-polarised, cell with vacuum, 4 steps): 23 s each on 16 vCPUs (Intel Xeon).", "r²SCAN+rVV10 single point with band energies (6 atoms, 225 k-points, bands at 124 k-points, spin-polarised, cell with vacuum): 43 s on 16 vCPUs (Intel Xeon).", "Together these used 2.4 vCPU-hours."]}}